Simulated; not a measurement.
{"material": "Ca(111) on Y-ended YB₂(11−21) (aluminium diboride structure)", "family": "metal films on borides", "design": {"metal": "Ca(111)", "substrate": "YB2(11-21):Y"}, "interface": "Ca(111) on Y-ended YB₂(11−21) (aluminium diboride structure)", "metal_structure": "fcc", "model": "A clean film on a clean face, at 0 K. It is strained to a common cell with at least six of its atoms to a layer, and never to a smaller one or a multiple of that, even where the two lattices match, so it usually meets the face at many different sites. The work of adhesion is the work to part them, or twice the metal's surface energy if that is less. The contact angle follows from it by the Young–Dupré equation.", "method": "r²SCAN+rVV10 with PAW at 450 eV, in the DFT code. The learned potential PET-MAD searched for the face's reconstruction and the film's placing, and DFT relaxed the lowest that it found, with the ceramic's lower half held and the film's outer layers rigid. There is no dipole correction. Each material's crystal and surface energy, and an insulator's band edges, were calculated once beforehand, and aren't among this design's timed runs.", "check_against_measurements": {"summary": "The work of adhesion was compared with published wetting, mostly read at second hand (Samsonov 1973, Passerone 2006 and 2007, and others). Nearly all is of liquid drops, whose works were divided by 0.78, the median ratio of the liquids' measured tensions to the calculated surface energies. On 18 pairs, changes were 1.21 J/m² off, against 1.36 for predicting none. All 18 were calculated to wet fully, though 13 were measured at over 90°, perhaps on oxidised faces. Each value is then twice the metal's surface energy, whatever the substrate. With one disputed pair, Cu on TiB₂, the method is no better than predicting no change. The height is unchecked. Those pairs are all on TiB₂, ZrB₂ and HfB₂, so the other borides are unchecked, as are films of Sb, Bi and compounds.", "properties": {"work of adhesion": {"bar": "missed, with an error in a change of 1.21 J/m² where at most 0.45 was allowed, and 55% of signs right where 80% were needed", "least_change_taken_as_resolved": "1.3 J/m²"}}}, "warnings": ["This face's ending names its highest atoms, or an ionic crystal's highest cation, which needn't make up its whole outer plane."], "caution": "Some of these results are doubtful; see the notes after them.", "work_of_adhesion_J_per_m2": 1.12, "work_to_part_J_per_m2": 1.24, "work_to_part_before_sides_relax_J_per_m2": 1.68, "work_to_part_by_PET_MAD_J_per_m2": 1.08, "given_back_as_sides_relax_J_per_m2": {"film": 0.4, "ceramic": 0.03}, "contact_angle_degrees": 0, "metal_surface_energy_J_per_m2": 0.56, "ceramic_surface_energy_mean_of_both_faces_J_per_m2": 2.2, "first_layer_above_highest_ceramic_atom_angstrom": 2.22, "first_layer_to_nearest_ceramic_atom": {"Ca–Y": {"least_angstrom": 3.26, "mean_angstrom": 3.43, "film_atoms": 11, "film_atoms_near_the_least": 9, "near_means_within_angstrom": 0.35}, "Ca–B": {"least_angstrom": 2.75, "mean_angstrom": 3.5, "film_atoms": 11, "film_atoms_near_the_least": 5, "near_means_within_angstrom": 0.35}}, "in_the_top_angstrom_of_a_cell_of_the_bare_face": "1 Y and 2 B", "area_angstrom2": 143.6, "film_principal_strains": [0.0041, -0.0246], "angle_as_laid_between_film_shortest_in_plane_bond_and_face_shortest_repeat_degrees": 19.5, "k_mesh": [3, 2, 1], "crystals": ["YB₂ is indexed in P6/mmm, with a = 3.294 Å, c = 3.857 Å, as DFT relaxed it. It started from the Crystallography Open Database's entry 1510853, which PET-MAD relaxed first."], "structure_relaxed_by_PET_MAD": {"cell_angstrom": [[-3.726, 9.436, 0.0], [-13.355, -4.718, 0.0], [0.0, 0.0, 31.216]], "elements": ["Y", "Y", "Y", "Y", "Y", "Y", "B", "B", "B", "B", "B", "B", "B", "B", "B", "B", "B", "B", "Y", "Y", "Y", "Y", "Y", "Y", "B", "B", "B", "B", "B", "B", "B", "B", "B", "B", "B", "B", "Y", "Y", "Y", "Y", "Y", "Y", "B", "B", "B", "B", "B", "B", "B", "B", "B", "B", "B", "B", "Y", "Y", "Y", "Y", "Y", "Y", "B", "B", "B", "B", "B", "B", "B", "B", "B", "B", "B", "B", "Y", "Y", "Y", "Y", "Y", "Y", "B", "B", "B", "B", "B", "B", "B", "B", "B", "B", "B", "B", "Y", "Y", "Y", "Y", "Y", "Y", "B", "B", "B", "B", "B", "B", "B", "B", "B", "B", "B", "B", "Ca", "Ca", "Ca", "Ca", "Ca", "Ca", "Ca", "Ca", "Ca", "Ca", "Ca", "Ca", "Ca", "Ca", "Ca", "Ca", "Ca", "Ca", "Ca", "Ca", "Ca", "Ca", "Ca", "Ca", "Ca", "Ca", "Ca", "Ca", "Ca", "Ca", "Ca", "Ca", "Ca", "Ca", "Ca", "Ca", "Ca", "Ca", "Ca", "Ca", "Ca", "Ca", "Ca", "Ca"], "positions_angstrom": [[-13.264, 2.157, 13.564], [-8.114, 2.111, 13.612], [-3.043, 2.132, 13.564], [-11.319, -2.658, 13.568], [-10.08, 6.779, 13.496], [-4.99, 6.737, 13.5], [-13.491, 4.672, 12.648], [-8.408, 4.662, 12.671], [-3.32, 4.678, 12.68], [-11.592, -0.083, 12.675], [-6.489, -0.1, 12.688], [-1.466, -0.096, 12.677], [-15.689, 1.385, 12.66], [-10.622, 1.37, 12.675], [-5.517, 1.337, 12.699], [-13.866, -3.359, 12.713], [-12.522, 6.096, 12.636], [-7.432, 6.085, 12.654], [-16.051, 3.999, 12.185], [-10.981, 4.002, 12.133], [-5.893, 3.992, 12.164], [-14.169, -0.705, 12.17], [-9.096, -0.712, 12.171], [-4.012, -0.732, 12.134], [-13.505, 3.438, 11.294], [-8.426, 3.434, 11.322], [-3.346, 3.443, 11.31], [-11.643, -1.274, 11.307], [-6.563, -1.278, 11.286], [-5.216, 8.159, 11.288], [-14.587, 1.849, 11.287], [-9.511, 1.845, 11.311], [-4.431, 1.842, 11.301], [-12.722, -2.879, 11.311], [-11.373, 6.558, 11.269], [-6.311, 6.546, 11.268], [-12.047, 1.281, 10.512], [-6.97, 1.281, 10.528], [-1.9, 1.283, 10.516], [-10.2, -3.43, 10.495], [-8.84, 5.993, 10.492], [-3.765, 5.999, 10.5], [-14.587, 0.685, 9.782], [-9.514, 0.684, 9.787], [-4.44, 0.686, 9.783], [-12.732, -4.035, 9.792], [-11.384, 5.405, 9.774], [-6.309, 5.399, 9.778], [-12.428, 3.869, 9.793], [-7.35, 3.861, 9.8], [-2.278, 3.869, 9.802], [-10.563, -0.847, 9.799], [-5.491, -0.849, 9.794], [-4.144, 8.586, 9.8], [-14.941, 3.262, 9.006], [-9.868, 3.262, 9.006], [-4.796, 3.262, 9.006], [-13.078, -1.456, 9.006], [-8.005, -1.456, 9.006], [-6.659, 7.98, 9.006], [-13.476, 1.14, 8.278], [-8.403, 1.14, 8.278], [-3.331, 1.14, 8.278], [-11.613, -3.578, 8.278], [-10.266, 5.858, 8.278], [-5.194, 5.858, 8.278], [-12.444, 2.671, 8.316], [-7.372, 2.671, 8.316], [-2.299, 2.671, 8.316], [-10.581, -2.047, 8.316], [-9.235, 7.389, 8.316], [-4.162, 7.389, 8.316], [-10.885, 0.584, 7.358], [-5.812, 0.584, 7.358], [-0.74, 0.584, 7.358], [-12.748, 5.302, 7.358], [-7.676, 5.302, 7.358], [-2.603, 5.302, 7.358], [-15.331, 4.794, 6.926], [-10.258, 4.794, 6.926], [-5.186, 4.794, 6.926], [-13.468, 0.076, 6.926], [-8.395, 0.076, 6.926], [-3.323, 0.076, 6.926], [-15.619, 3.466, 5.886], [-10.547, 3.466, 5.886], [-5.474, 3.466, 5.886], [-13.756, -1.252, 5.886], [-8.684, -1.252, 5.886], [-3.611, -1.252, 5.886], [-13.245, 2.36, 5.53], [-8.172, 2.36, 5.53], [-3.1, 2.36, 5.53], [-11.382, -2.358, 5.53], [-10.035, 7.078, 5.53], [-4.963, 7.078, 5.53], [-11.486, 3.162, 7.083], [-6.413, 3.162, 7.083], [-1.34, 3.162, 7.083], [-9.623, -1.556, 7.083], [-4.55, -1.556, 7.083], [-3.204, 7.88, 7.083], [-12.628, -0.14, 5.5], [-7.556, -0.14, 5.5], [-2.483, -0.14, 5.5], [-14.491, 4.578, 5.5], [-9.419, 4.578, 5.5], [-4.346, 4.578, 5.5], [-14.573, 4.509, 16.151], [-17.476, 7.905, 16.032], [-22.409, 4.75, 15.37], [-12.285, 7.544, 16.148], [-19.605, 10.556, 15.458], [-21.964, 8.19, 16.226], [-25.156, 6.579, 17.053], [-14.691, 9.952, 15.276], [-18.243, 4.592, 15.47], [-24.731, 10.313, 15.42], [-14.658, 13.518, 15.97], [-12.798, 5.404, 19.393], [-16.165, 7.048, 19.263], [-19.602, 5.108, 19.069], [-22.953, 2.945, 18.976], [-16.425, 11.068, 18.589], [-19.619, 8.889, 19.263], [-22.917, 6.736, 19.608], [-13.115, 9.276, 19.509], [-19.941, 12.673, 19.255], [-23.159, 10.58, 19.117], [-26.47, 8.596, 19.501], [-10.614, 5.68, 22.512], [-14.058, 7.396, 22.512], [-17.362, 5.252, 22.512], [-20.665, 3.107, 22.512], [-14.199, 11.256, 22.512], [-17.502, 9.112, 22.512], [-20.806, 6.967, 22.512], [-24.109, 4.823, 22.512], [-17.643, 12.972, 22.512], [-20.947, 10.828, 22.512], [-24.25, 8.683, 22.512], [-15.112, 5.395, 25.716], [-18.557, 7.11, 25.716], [-21.86, 4.966, 25.716], [-11.809, 7.539, 25.716], [-18.698, 10.97, 25.716], [-22.001, 8.826, 25.716], [-25.304, 6.681, 25.716], [-15.253, 9.255, 25.716], [-18.416, 3.25, 25.716], [-25.445, 10.542, 25.716], [-15.394, 13.115, 25.716]]}, "structure_relaxed_by_DFT": {"cell_angstrom": [[-3.726, 9.436, 0.0], [-13.355, -4.718, 0.0], [0.0, 0.0, 31.216]], "elements": ["Y", "Y", "Y", "Y", "Y", "Y", "B", "B", "B", "B", "B", "B", "B", "B", "B", "B", "B", "B", "Y", "Y", "Y", "Y", "Y", "Y", "B", "B", "B", "B", "B", "B", "B", "B", "B", "B", "B", "B", "Y", "Y", "Y", "Y", "Y", "Y", "B", "B", "B", "B", "B", "B", "B", "B", "B", "B", "B", "B", "Y", "Y", "Y", "Y", "Y", "Y", "B", "B", "B", "B", "B", "B", "B", "B", "B", "B", "B", "B", "Y", "Y", "Y", "Y", "Y", "Y", "B", "B", "B", "B", "B", "B", "B", "B", "B", "B", "B", "B", "Y", "Y", "Y", "Y", "Y", "Y", "B", "B", "B", "B", "B", "B", "B", "B", "B", "B", "B", "B", "Ca", "Ca", "Ca", "Ca", "Ca", "Ca", "Ca", "Ca", "Ca", "Ca", "Ca", "Ca", "Ca", "Ca", "Ca", "Ca", "Ca", "Ca", "Ca", "Ca", "Ca", "Ca", "Ca", "Ca", "Ca", "Ca", "Ca", "Ca", "Ca", "Ca", "Ca", "Ca", "Ca", "Ca", "Ca", "Ca", "Ca", "Ca", "Ca", "Ca", "Ca", "Ca", "Ca", "Ca"], "positions_angstrom": [[-13.274, 2.14, 13.542], [-8.157, 2.134, 13.587], [-3.065, 2.15, 13.532], [-11.352, -2.63, 13.544], [-10.094, 6.801, 13.483], [-5.052, 6.801, 13.483], [-13.459, 4.652, 12.634], [-8.376, 4.65, 12.627], [-3.288, 4.675, 12.646], [-11.556, -0.091, 12.629], [-6.435, -0.115, 12.627], [-1.423, -0.108, 12.625], [-15.659, 1.352, 12.617], [-10.586, 1.342, 12.628], [-5.479, 1.303, 12.644], [-13.826, -3.383, 12.668], [-12.497, 6.07, 12.631], [-7.4, 6.053, 12.616], [-16.015, 3.981, 12.152], [-10.949, 3.984, 12.118], [-5.858, 3.98, 12.145], [-14.14, -0.721, 12.145], [-9.061, -0.724, 12.132], [-3.982, -0.741, 12.102], [-13.49, 3.436, 11.265], [-8.416, 3.435, 11.281], [-3.335, 3.443, 11.274], [-11.621, -1.277, 11.272], [-6.539, -1.285, 11.247], [-5.193, 8.159, 11.246], [-14.58, 1.834, 11.256], [-9.508, 1.833, 11.274], [-4.419, 1.832, 11.27], [-12.718, -2.893, 11.288], [-11.37, 6.541, 11.249], [-6.306, 6.524, 11.239], [-12.047, 1.28, 10.502], [-6.969, 1.282, 10.521], [-1.898, 1.282, 10.501], [-10.197, -3.435, 10.494], [-8.841, 5.991, 10.484], [-3.766, 5.998, 10.493], [-14.579, 0.688, 9.756], [-9.502, 0.686, 9.762], [-4.431, 0.689, 9.76], [-12.721, -4.036, 9.768], [-11.378, 5.401, 9.759], [-6.301, 5.4, 9.753], [-12.415, 3.862, 9.766], [-7.336, 3.858, 9.769], [-2.262, 3.867, 9.772], [-10.547, -0.858, 9.769], [-5.476, -0.859, 9.763], [-4.131, 8.578, 9.763], [-14.941, 3.262, 9.006], [-9.868, 3.262, 9.006], [-4.796, 3.262, 9.006], [-13.078, -1.456, 9.006], [-8.005, -1.456, 9.006], [-6.659, 7.98, 9.006], [-13.476, 1.14, 8.278], [-8.403, 1.14, 8.278], [-3.331, 1.14, 8.278], [-11.613, -3.578, 8.278], [-10.266, 5.858, 8.278], [-5.194, 5.858, 8.278], [-12.444, 2.671, 8.316], [-7.372, 2.671, 8.316], [-2.299, 2.671, 8.316], [-10.581, -2.047, 8.316], [-9.235, 7.389, 8.316], [-4.162, 7.389, 8.316], [-10.885, 0.584, 7.358], [-5.812, 0.584, 7.358], [-0.74, 0.584, 7.358], [-12.748, 5.302, 7.358], [-7.676, 5.302, 7.358], [-2.603, 5.302, 7.358], [-15.331, 4.794, 6.926], [-10.258, 4.794, 6.926], [-5.186, 4.794, 6.926], [-13.468, 0.076, 6.926], [-8.395, 0.076, 6.926], [-3.323, 0.076, 6.926], [-15.619, 3.466, 5.886], [-10.547, 3.466, 5.886], [-5.474, 3.466, 5.886], [-13.756, -1.252, 5.886], [-8.684, -1.252, 5.886], [-3.611, -1.252, 5.886], [-13.245, 2.36, 5.53], [-8.172, 2.36, 5.53], [-3.1, 2.36, 5.53], [-11.382, -2.358, 5.53], [-10.035, 7.078, 5.53], [-4.963, 7.078, 5.53], [-11.486, 3.162, 7.083], [-6.413, 3.162, 7.083], [-1.34, 3.162, 7.083], [-9.623, -1.556, 7.083], [-4.55, -1.556, 7.083], [-3.204, 7.88, 7.083], [-12.628, -0.14, 5.5], [-7.556, -0.14, 5.5], [-2.483, -0.14, 5.5], [-14.491, 4.578, 5.5], [-9.419, 4.578, 5.5], [-4.346, 4.578, 5.5], [-14.476, 4.496, 16.021], [-17.455, 8.033, 15.968], [-22.402, 4.745, 15.285], [-12.291, 7.58, 16.091], [-19.668, 10.58, 15.393], [-21.881, 8.131, 16.243], [-25.085, 6.576, 17.027], [-14.657, 9.986, 15.238], [-18.091, 4.756, 15.336], [-24.728, 10.261, 15.367], [-14.598, 13.525, 15.91], [-12.775, 5.398, 19.311], [-16.111, 7.023, 19.09], [-19.627, 5.154, 18.812], [-22.95, 2.935, 18.796], [-16.43, 11.087, 18.509], [-19.578, 8.889, 19.218], [-22.905, 6.735, 19.559], [-13.13, 9.283, 19.425], [-19.97, 12.68, 19.096], [-23.134, 10.571, 18.968], [-26.458, 8.59, 19.418], [-10.611, 5.676, 22.389], [-14.056, 7.391, 22.389], [-17.359, 5.247, 22.389], [-20.662, 3.102, 22.389], [-14.196, 11.251, 22.389], [-17.5, 9.107, 22.389], [-20.803, 6.962, 22.389], [-24.107, 4.818, 22.389], [-17.641, 12.967, 22.389], [-20.944, 10.822, 22.389], [-24.248, 8.678, 22.389], [-15.11, 5.39, 25.592], [-18.554, 7.105, 25.592], [-21.858, 4.961, 25.592], [-11.806, 7.534, 25.592], [-18.695, 10.965, 25.592], [-21.998, 8.821, 25.592], [-25.302, 6.676, 25.592], [-15.251, 9.25, 25.592], [-18.413, 3.245, 25.592], [-25.443, 10.536, 25.592], [-15.392, 13.11, 25.592]]}, "work_of_adhesion_is_capped": "The calculated work to part is larger than the metal's own work of cohesion, so the work of adhesion is the latter. The work to part is the interface's, and a margin of under about 0.1 J/m² doesn't settle which would break first.", "notes_on_the_results": {"warnings": ["The first layer's atoms have moved sideways against one another by 0.9 Å in rms, so that layer has turned or rearranged under the rest of the film, and the results are for that structure. In PET-MAD this placing takes 1.08 J/m² to part, against a median of 1.08 for all 16."]}, "run_times": ["search of a film's placings with PET-MAD (152 atoms): 136 s on 16 vCPUs (AMD EPYC).", "r²SCAN+rVV10 relaxation of a slab, 6 runs (44 to 152 atoms): 50 to 1,189 s each on 16 vCPUs (AMD EPYC, Intel Xeon)."]}